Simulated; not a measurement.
{"material": "amorphous Hf₀.₉Mg₀.₁O₁.₉ on GaN", "family": "amorphous insulators on GaN and silicon carbide", "design": {"channel": "GaN", "host": "Hf", "guest": "Mg", "share": 0.1, "nitrogen": 0}, "what": "one cell of amorphous Hf₀.₉Mg₀.₁O₁.₉", "formula": "Hf32Mg4O68", "method": "Quenched from the melt with the learned potential PET-MAD, which also gave the vibrations, and relaxed with its cell in r²SCAN (our DFT code). The gap with vibrations is from one snapshot, so its difference from the gap at rest is noisy. A gap is at Γ. It passes over one filled level for every 20 anions, and up to as many empty ones that are spread over fewer than ten atoms. The optical permittivity is from r²SCAN in VASP.", "check_against_measurements": {"summary": "Barriers for holes were compared with 18 photoemission values from three groups, mostly of simple oxides on GaN. A change of insulator within one group's values was 0.63 eV off, against 1.03 eV for predicting no change, but among the metal oxides alone it was hardly better than predicting no change. Barriers for electrons failed the same check (1.6 eV off, no better than no change), and oxynitrides, the interface's own dipole and the other properties are unchecked.", "properties": {"barrier for holes": {"bar": "missed, with an error in a change of 0.63 eV, where 0.5 was allowed and predicting no change gives 1.03", "least_change_taken_as_resolved": "0.65 eV"}}, "failed": {"barrier for electrons": "an error in a change of 1.63 eV, against a bar of 0.50 and 1.60 for predicting no change"}}, "known_limit": "Against 12 measured cases on GaN and SiC, ten of this method's conduction edges were within about 0.8 eV, as often high as low. MgO's was about 3 eV too low, and that of an oxide of Al and Ti 1.5 eV too high. So a change in the barrier for electrons between insulators was no better than predicting none.", "caveats": ["By our own rule, a cell is partly crystallised if its cations' strongest Bragg peak is over half a perfect crystal's. Glassy ones have 0.15 to 0.4 of it, and some lie between.", "The hybrid's gaps of these glasses can miss those of real films by about 2 eV either way. Silica's is 9.9 eV against a measured 8.9 (Afanas'ev and Stesmans, 2000), and MgO's barriers on GaN are 2.3 eV for holes and 0.1 for electrons, against a measured 1.2 and 2.8 (Supardan and colleagues, 2019)."], "quench_ps": 13.8, "partly_crystallised": false, "density_g_cm3": 8.94, "optical_permittivity_zz": 4.185, "gap_ev": {"r2scan": 4.561, "hse06": 5.634, "dielectric_dependent_pbe0": 6.293, "dielectric_dependent_pbe0_with_vibrations": 5.755}, "cations": {"Hf": {"anions_around": 6.688, "median_bond_angstrom": 2.125}, "Mg": {"anions_around": 5.0, "median_bond_angstrom": 2.085}}, "largest_force_left_ev_angstrom": 0.034, "structure_from_learned_potential": {"lattice_angstrom": [[10.875, 0.0, 0.0], [0.0, 10.875, 0.0], [0.0, 0.0, 10.875]], "sites_fractional": [["O", 0.0775, 0.3454, 0.2433], ["O", 0.1569, 0.523, 0.6765], ["Hf", 0.6051, 0.6011, 0.9664], ["O", 0.5602, 0.4638, 0.376], ["Hf", 0.165, 0.1791, 0.8963], ["Mg", 0.2332, 0.6418, 0.5547], ["O", 0.242, 0.8132, 0.6475], ["O", 0.716, 0.4545, 0.8857], ["Mg", 0.2154, 0.4194, 0.358], ["O", 0.0599, 0.2969, 0.002], ["O", 0.2149, 0.025, 0.7826], ["O", 0.5902, 0.7911, 0.0014], ["Hf", 0.9099, 0.6822, 0.0238], ["O", 0.2639, 0.1516, 0.0553], ["O", 0.5024, 0.2353, 0.9704], ["Hf", 0.5675, 0.0481, 0.5964], ["Hf", 0.4096, 0.5854, 0.274], ["O", 0.6441, 0.4286, 0.6517], ["Hf", 0.6905, 0.844, 0.1627], ["O", 0.6838, 0.6181, 0.5387], ["Hf", 0.1143, 0.4744, 0.0888], ["O", 0.4978, 0.1652, 0.7288], ["Hf", 0.1807, 0.8868, 0.9105], ["Hf", 0.4177, 0.7828, 0.716], ["O", 0.4342, 0.9718, 0.9682], ["Hf", 0.9184, 0.6909, 0.4407], ["O", 0.4928, 0.9273, 0.1927], ["O", 0.9965, 0.214, 0.7945], ["O", 0.9391, 0.4502, 0.7589], ["O", 0.8117, 0.2116, 0.0217], ["O", 0.0832, 0.4069, 0.4773], ["Mg", 0.6133, 0.9516, 0.8949], ["O", 0.9897, 0.0061, 0.5798], ["Hf", 0.1767, 0.9881, 0.5868], ["O", 0.8519, 0.6535, 0.8519], ["O", 0.2227, 0.5676, 0.2288], ["Hf", 0.0658, 0.342, 0.6463], ["Hf", 0.3493, 0.2268, 0.608], ["O", 0.8572, 0.8535, 0.0703], ["O", 0.5332, 0.2075, 0.5013], ["O", 0.3638, 0.0381, 0.5499], ["Hf", 0.3826, 0.9522, 0.3602], ["Hf", 0.4445, 0.0985, 0.0956], ["O", 0.9189, 0.6477, 0.6214], ["Hf", 0.879, 0.3439, 0.914], ["O", 0.9319, 0.4877, 0.0311], ["O", 0.804, 0.0049, 0.8244], ["Hf", 0.7552, 0.5673, 0.711], ["O", 0.2044, 0.9252, 0.4057], ["O", 0.3397, 0.7713, 0.2778], ["O", 0.6072, 0.6568, 0.7833], ["O", 0.9827, 0.8491, 0.3384], ["Hf", 0.7122, 0.5287, 0.2641], ["Hf", 0.0261, 0.622, 0.772], ["O", 0.5756, 0.2068, 0.2013], ["O", 0.2304, 0.3067, 0.7706], ["O", 0.3349, 0.7748, 0.8866], ["O", 0.482, 0.7252, 0.5433], ["O", 0.0427, 0.6635, 0.1461], ["Hf", 0.1469, 0.7609, 0.2705], ["O", 0.8731, 0.164, 0.3644], ["O", 0.3768, 0.3946, 0.2308], ["O", 0.375, 0.1159, 0.2809], ["Hf", 0.8609, 0.1236, 0.6894], ["Hf", 0.2923, 0.4798, 0.8182], ["O", 0.5462, 0.9334, 0.4477], ["O", 0.939, 0.0852, 0.1631], ["O", 0.4328, 0.6219, 0.0763], ["O", 0.7452, 0.063, 0.5602], ["O", 0.4779, 0.4674, 0.8907], ["Hf", 0.8787, 0.9828, 0.4189], ["O", 0.7381, 0.9739, 0.2913], ["Hf", 0.9344, 0.3403, 0.384], ["Hf", 0.766, 0.1634, 0.203], ["O", 0.3236, 0.3027, 0.4461], ["Hf", 0.4784, 0.278, 0.3463], ["O", 0.0628, 0.0299, 0.9609], ["Hf", 0.4025, 0.808, 0.0698], ["O", 0.1055, 0.6728, 0.4288], ["O", 0.0419, 0.7784, 0.8811], ["O", 0.2757, 0.4095, 0.0018], ["Hf", 0.5815, 0.3219, 0.7923], ["O", 0.5492, 0.9134, 0.7266], ["O", 0.4229, 0.3879, 0.6732], ["Hf", 0.4485, 0.3839, 0.059], ["O", 0.8028, 0.8348, 0.5076], ["O", 0.8696, 0.5171, 0.3812], ["O", 0.7437, 0.6426, 0.0984], ["O", 0.1665, 0.1795, 0.59], ["O", 0.9112, 0.2771, 0.5685], ["O", 0.7509, 0.245, 0.781], ["O", 0.3743, 0.6038, 0.6999], ["Hf", 0.5033, 0.5317, 0.5651], ["O", 0.2186, 0.8564, 0.0918], ["O", 0.6886, 0.0134, 0.0621], ["Hf", 0.8774, 0.0249, 0.9947], ["O", 0.1405, 0.5577, 0.9104], ["O", 0.3466, 0.5484, 0.4471], ["O", 0.777, 0.7141, 0.3107], ["Mg", 0.0893, 0.1843, 0.1509], ["O", 0.6, 0.4688, 0.1204], ["O", 0.5676, 0.6942, 0.2808], ["Hf", 0.6402, 0.7713, 0.4447], ["O", 0.7851, 0.3492, 0.2518]]}, "structure_after_r2scan": {"lattice_angstrom": [[10.898, 0.066, 0.155], [0.066, 10.848, -0.017], [0.155, -0.017, 10.839]], "sites_fractional": [["O", 0.0767, 0.3479, 0.2396], ["O", 0.1538, 0.523, 0.6729], ["Hf", 0.6108, 0.5976, 0.9748], ["O", 0.5588, 0.4615, 0.3776], ["Hf", 0.1658, 0.1774, 0.8926], ["Mg", 0.2321, 0.6517, 0.5599], ["O", 0.153, 0.7953, 0.6858], ["O", 0.7162, 0.4537, 0.8877], ["Mg", 0.2137, 0.4256, 0.3566], ["O", 0.0603, 0.2976, 0.9979], ["O", 0.2225, 0.0235, 0.7776], ["O", 0.594, 0.791, 0.9953], ["Hf", 0.9135, 0.6775, 0.0185], ["O", 0.2649, 0.1604, 0.053], ["O", 0.5035, 0.2414, 0.974], ["Hf", 0.564, 0.0485, 0.5944], ["Hf", 0.4124, 0.5884, 0.2718], ["O", 0.6427, 0.4267, 0.6529], ["Hf", 0.689, 0.8438, 0.1646], ["O", 0.687, 0.6131, 0.5381], ["Hf", 0.1079, 0.4751, 0.0888], ["O", 0.4924, 0.1688, 0.728], ["Hf", 0.1807, 0.8778, 0.8936], ["Hf", 0.4763, 0.7621, 0.7437], ["O", 0.4447, 0.9786, 0.9694], ["Hf", 0.9231, 0.6864, 0.4342], ["O", 0.4927, 0.9292, 0.1923], ["O", 0.9955, 0.2108, 0.7922], ["O", 0.9323, 0.4466, 0.7546], ["O", 0.8184, 0.2059, 0.0218], ["O", 0.079, 0.4034, 0.4741], ["Mg", 0.6263, 0.9627, 0.8987], ["O", 0.9869, 0.0105, 0.575], ["Hf", 0.1696, 0.9864, 0.594], ["O", 0.854, 0.6556, 0.844], ["O", 0.225, 0.5702, 0.2248], ["Hf", 0.0608, 0.3446, 0.6452], ["Hf", 0.3448, 0.2282, 0.608], ["O", 0.8561, 0.8465, 0.076], ["O", 0.5296, 0.2079, 0.4991], ["O", 0.3617, 0.0375, 0.5523], ["Hf", 0.3839, 0.9518, 0.3638], ["Hf", 0.4436, 0.103, 0.0987], ["O", 0.9193, 0.6365, 0.6128], ["Hf", 0.8796, 0.3418, 0.9135], ["O", 0.9259, 0.4839, 0.0337], ["O", 0.8109, 0.0037, 0.8273], ["Hf", 0.7697, 0.5531, 0.707], ["O", 0.2122, 0.9084, 0.4241], ["O", 0.3408, 0.7739, 0.2697], ["O", 0.6134, 0.653, 0.7853], ["O", 0.9892, 0.8482, 0.3355], ["Hf", 0.7133, 0.5273, 0.2637], ["Hf", 0.033, 0.6534, 0.7585], ["O", 0.5764, 0.199, 0.2054], ["O", 0.2272, 0.3085, 0.7674], ["O", 0.3457, 0.7805, 0.8809], ["O", 0.4928, 0.7301, 0.559], ["O", 0.037, 0.6567, 0.15], ["Hf", 0.1497, 0.7552, 0.2641], ["O", 0.8756, 0.162, 0.3612], ["O", 0.3744, 0.3956, 0.2313], ["O", 0.3681, 0.1161, 0.285], ["Hf", 0.858, 0.124, 0.6888], ["Hf", 0.2844, 0.4859, 0.8105], ["O", 0.5463, 0.931, 0.4471], ["O", 0.9433, 0.0789, 0.161], ["O", 0.4354, 0.6267, 0.0744], ["O", 0.7429, 0.0628, 0.5607], ["O", 0.4769, 0.4726, 0.8877], ["Hf", 0.8804, 0.9813, 0.4162], ["O", 0.7397, 0.9703, 0.2934], ["Hf", 0.9322, 0.338, 0.3844], ["Hf", 0.767, 0.161, 0.201], ["O", 0.3225, 0.3116, 0.4497], ["Hf", 0.4775, 0.2804, 0.3459], ["O", 0.0718, 0.0276, 0.957], ["Hf", 0.4024, 0.8136, 0.0668], ["O", 0.1086, 0.666, 0.4245], ["O", 0.0259, 0.7888, 0.9001], ["O", 0.2691, 0.4232, 0.9961], ["Hf", 0.5775, 0.3217, 0.793], ["O", 0.5663, 0.9201, 0.7304], ["O", 0.4185, 0.3932, 0.6724], ["Hf", 0.4383, 0.392, 0.0546], ["O", 0.8087, 0.8314, 0.508], ["O", 0.8701, 0.5149, 0.3754], ["O", 0.7426, 0.64, 0.0994], ["O", 0.1636, 0.1771, 0.5892], ["O", 0.9067, 0.2779, 0.5683], ["O", 0.7456, 0.242, 0.7845], ["O", 0.3667, 0.6149, 0.698], ["Hf", 0.5039, 0.5301, 0.5627], ["O", 0.2177, 0.85, 0.0806], ["O", 0.6958, 0.0122, 0.0653], ["Hf", 0.8879, 0.0127, 0.9957], ["O", 0.1251, 0.5686, 0.9031], ["O", 0.3499, 0.5625, 0.447], ["O", 0.7798, 0.7134, 0.3094], ["Mg", 0.0891, 0.1855, 0.148], ["O", 0.5911, 0.4698, 0.1262], ["O", 0.569, 0.6941, 0.2883], ["Hf", 0.6477, 0.7708, 0.4483], ["O", 0.7813, 0.3463, 0.2529]]}, "run_times": ["r²SCAN and HSE06 on the channel's crystal in our DFT code (4 atoms): 11 s on 16 vCPUs (Intel Xeon).", "melt, quench and vibrations of the glass with PET-MAD, 6 runs (104 atoms): 1,799 to 2,653 s each on 4 vCPUs (AMD EPYC).", "r²SCAN relaxation of the glass in our DFT code, 6 runs (104 atoms): 200 to 712 s each on 16 vCPUs (AMD EPYC).", "levels of the glass in our DFT code, once with HSE06 and twice with dielectric-dependent PBE0, 6 runs (104 atoms): 451 to 629 s each on 16 vCPUs (AMD EPYC).", "melt and quench of the insulator on the channel with PET-MAD, 10 runs (284 atoms): 1,389 to 2,737 s each on 16 vCPUs (AMD EPYC).", "r²SCAN relaxation of the stack in our DFT code, 10 runs (374 atoms): 408 to 1,107 s each on 16 vCPUs (AMD EPYC, Intel Xeon)."]}